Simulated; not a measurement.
{"formula": "Rb2UO2Cl4·2H2O", "space_group": "P-1", "property": "lattice thermal conductivity", "of": {"temperature_K": 600}, "method": {"name": "the phonons' Boltzmann equation with three-phonon, four-phonon and isotope scattering, and wave-like tunnelling between branches, on forces from r²SCAN", "program": "The DFT code, phono3py 4.13 and FourPhonon 1.3, with our own scripts for the force constants", "known_error": "In our tests near 300 K, some in PBEsol, crystals that were too anharmonic for this method or had imaginary modes came out at 0.3 to 4 times the measured value."}, "notes": ["An element's sites are numbered in the order in which the structure lists them.", "Wavevectors q are in the reciprocal axes of the conventional cell.", "The vibrations are calculated without spin–orbit coupling, which can shift them with such heavy atoms.", "The remaining notes are on the crystal's structure and ground state.", "Where empty 5f levels set the gap, that in r²SCAN can be far narrower than a hybrid functional's, and we haven't tested it against measurement.", "With spin–orbit coupling a gap in r²SCAN is usually too narrow, so it needn't be nearer the real one than the gap without."], "caution": "Some of these results are doubtful; see the notes after them.", "structure": {"cell": {"a": 6.834, "b": 6.916, "c": 7.444, "alpha": 91.94, "beta": 100.98, "gamma": 118.91}, "sites": [["Rb", "2i", 0.4301, 0.7588, 0.2571], ["U", "1a", 0, 0, 0], ["O", "2i", 0.2497, 0.9836, 0.9882], ["O", "2i", 0.2502, 0.7701, 0.5767], ["H", "2i", 0.1017, 0.7586, 0.5691], ["H", "2i", 0.2536, 0.6684, 0.6615], ["Cl", "2i", 0.1692, 0.3831, 0.8588], ["Cl", "2i", 0.2074, 0.2236, 0.3431]], "relaxed_in": "r²SCAN", "starting_structure": "a measured one from the Crystallography Open Database"}, "values": {"conductivity_W_per_m_K": null}, "ground_state": {"method": "r²SCAN", "program": "dft", "energy_above_hull_meV_per_atom": 0, "magnetic_order": "none"}, "notes_on_the_results": {"notes": ["The conductivity isn't settled, since in displacements as large as thermal motion's at 600 K the cubic forces are 32.3% of the harmonic ones, and we trust force constants of the lattice at rest only up to 30%. The fitted force constants give no imaginary phonon.", "Its phonons' widths are on average 80.6% of their frequencies, counting none as over 100%, where we trust this perturbation theory only up to 8%. Without four-phonon scattering, whose calculated rates are unsure once they are so high, the mean width would be 10.2%. The solution itself came to 1.27 W/(m K), as a mean over directions. That and the figures below may be far off, and count as no values. In our tests, crystals that were too anharmonic mostly came out at 0.4 to 0.9 times their measured conductivities, but CuI at 4 times. The force constants were fitted to the forces in 142 randomly displaced supercells, with Born charges found by perturbation theory with r²SCAN.", "By direction, the solution came to 2.11 W/(m K) along a, 1.41 along b and 0.84 along c, and its principal values are 0.26, 1.21 and 2.33. The lowest lies 41° from the normal to a and c.", "The heat capacity is 1.77 MJ/(m³ K). In displacements as large as classical thermal motion's, the cubic forces are 32% of the harmonic ones. The strongest bonds set that figure, which says little of a loosely held atom. Over all the modes, most of which carry little heat, the phonons' widths are on average 80.6% of their frequencies, and would be 10.2% without four-phonon scattering. Four-phonon collisions make 79% of the scattering of those that carry the heat.", "Half of the heat is carried by phonons below 24 cm⁻¹, and nine tenths below 218, in a spectrum that reaches 3751 and whose widest gap runs from 1638 to 3659. Half is carried by free paths of over 0.80 nm, in modes that hold 0.67% of the heat capacity. Half is carried by phonons that are faster than 1.5 km/s, and half by those that live longer than 0.53 ps. These medians follow whichever modes still carry the heat, so more scattering can raise them. Those figures are of the mean over directions. In the worst one, half of the heat is carried by modes that hold 0.26% of the heat capacity, and the carriers' velocities have a median component that way of 1.1 km/s, and their lifetimes a median of 0.75 ps. In the best, those are 0.60%, 1.2 km/s and 0.36 ps.", "By frequency, in steps of 100 cm⁻¹ from zero, the shares of the heat are 88, 1, 2, 0, 0, 0, 0, 0, 1 and 7%. By branch, counted from the lowest at each wavevector, the first 6 carry 21, 31, 27, 2, 1 and 1%, and the other 39 together 17%.", "These are the 8 modes with the largest shares of the heat on this mesh of 567 wavevectors, each with its number of equivalent wavevectors, its frequency, speed and lifetime, and their joint share: branch 2 at q = (0, 0, 1/7), ×2, 10 cm⁻¹, 1.7 km/s, 3.9 ps, 3.5%; branch 3 at q = (1/9, −1/9, 0), ×2, 16 cm⁻¹, 2.7 km/s, 1.4 ps, 2.9%; branch 3 at q = (−1/9, 1/9, 1/7), ×2, 22 cm⁻¹, 2.6 km/s, 1.6 ps, 2.8%; branch 3 at q = (0, 0, 1/7), ×2, 17 cm⁻¹, 2.5 km/s, 1.2 ps, 2.6%; branch 1 at q = (1/9, −1/9, 0), ×2, 6 cm⁻¹, 1.8 km/s, 2.5 ps, 2.3%; branch 2 at q = (−1/9, 1/9, 1/7), ×2, 14 cm⁻¹, 1.7 km/s, 2.8 ps, 2.2%; branch 2 at q = (1/9, 0, −1/7), ×2, 10 cm⁻¹, 1.3 km/s, 4.1 ps, 2.1%; branch 2 at q = (1/9, 0, 0), ×2, 10 cm⁻¹, 1.9 km/s, 1.8 ps, 1.8%. The modes nearest Γ also stand for the longer waves that the mesh misses, so their shares, and those of the lowest frequencies, depend on the mesh. The four-phonon rates are sampled at random, so the lifetime and share of a mode that is scattered mostly that way can be far off.", "It would be 23% higher without four-phonon scattering, the same with one isotope of each element, and the same by relaxation times. Tunnelling between modes gives 98% of it, or 1.2 W/(m K), which is left out of the shares of the heat above. In grains of 100 nm, whose walls scatter every phonon, it is 1.26 W/(m K), or 99% as much. That includes 1.2 W/(m K) of tunnelling, which was calculated again with the walls' scattering added to the modes' widths. Of the heat in those grains, tunnelling aside, half is carried below 24 cm⁻¹ and nine tenths below 227, and the lowest three branches carry 78%. With tunnelling, the conductivity within such a grain is 2.11 W/(m K) along a, 1.41 along b and 0.84 along c. Tunnelling isn't calculated again for the mean values without four-phonon scattering and with one isotope of each element, but is held at 1.2 W/(m K).", "By the fitted force constants, the lowest optical mode at Γ is 46 cm⁻¹, moving the atoms mostly along a, with 48% of its kinetic energy on Cl (43% on Cl2), 30% on Rb and 20% on O (11% on O2); and the lowest mode of the waves that double the cell, at q = (0, 1/2, 0), is 23 cm⁻¹, moving the atoms mostly along a, with 42% of its kinetic energy on U, 30% on Rb and 18% on Cl (10% on Cl2). Under 40 cm⁻¹ the fit can be off by tens of cm⁻¹, and can hide a weak instability. A mode can be low because its atoms are heavy, so these shares needn't show which atom is held most loosely.", "At 600 K its phonons are strongly damped. Heat then also shifts their frequencies, which is left out, and can change the value by a third or more. The widths and the four-phonon share may be too high, and the conductivity too low, since the crystal has stiff bonds, with phonons up to 3751 cm⁻¹, and where such bonds swing, as in a molecular ion, this method can overstate four-phonon scattering. Hydrogen's zero-point motion is large, and its effect on the force constants is left out. In our test, r²SCAN gave LiH 1.5 times its measured conductivity, and NaH 3 times a pressed pellet's.", "A separate calculation of its harmonic spectrum, by frozen waves, found no imaginary mode at its own wavevectors."]}, "run_times": {"this_property": ["Drawing of randomly displaced supercells: 2 s on 4 vCPUs (Intel Xeon).", "r²SCAN single point, 98 runs: from 7 s (60 atoms, 4 k-points) to 16 s (75 atoms, 4 k-points) on 16 vCPUs (AMD EPYC), summing to 18 min.", "r²SCAN single point, 48 runs: from 14 s (45 atoms, 2 k-points) to 33 s (75 atoms, 2 k-points) on 4 vCPUs (AMD EPYC), summing to 18 min.", "r²SCAN DFPT permittivity and Born charges with their ground state (15 atoms, 60 k-points, 96-point k-mesh for the field's response in a reduced basis, 288-point k-mesh for the sum of the electric susceptibility): 2.5 min on 16 vCPUs (AMD EPYC).", "phono3py and FourPhonon, phonon Boltzmann transport with three-phonon scattering and randomly sampled four-phonon processes, after a fit of force constants to given forces (15 atoms, 567 three-phonon q-points): 19 min on 16 vCPUs (Intel Xeon).", "Together these used 12 vCPU-hours."]}}